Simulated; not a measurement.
{"formula": "La4Si2O7Se3", "space_group": "I4_1/amd", "property": "effective masses", "method": {"name": "r²SCAN without spin–orbit coupling or phonons, as the bare bands' conductivity masses, averaged over each edge's carriers at 300 K", "program": "The DFT code and BoltzTraP2 26.3.1"}, "notes": ["A carrier's mass is the harmonic mean over directions.", "The distance to the next band is the least at one k-point, among the states within 0.1 eV of the edge.", "A density-of-states mass gives the effective density of states at 300 K, and can lie under the conductivity mass where a band isn't parabolic.", "Coordinates of k are in the reciprocal axes of the conventional cell.", "The remaining notes are on the crystal's structure and ground state.", "The gap in r²SCAN is typically 20 to 30% too narrow, by our tests."], "caution": "Some of these results are doubtful; see the notes after them.", "values": {"electron_mass_mₑ": 3.5, "electron_masses_by_direction_mₑ": {"in the ab plane": 6.8, "along c": 1.8}, "electron_density_of_states_mass_mₑ": 6.6, "effective_density_of_conduction_states_at_300_K_per_cm3": 4.3e+20, "conduction_bottom_at": "near k = (0.33, 0.33, 0)", "distance_to_the_next_conduction_band_eV": 0.0, "hole_mass_mₑ": 1.5, "hole_masses_by_direction_mₑ": {"in the ab plane": 1.7, "along c": 1.2}, "hole_density_of_states_mass_mₑ": 1.3, "effective_density_of_valence_states_at_300_K_per_cm3": 3.8e+19, "valence_top_at": "Γ", "distance_to_the_next_valence_band_eV": 0.11}, "structure": {"origin_choice": 2, "cell": {"a": 12.307, "c": 14.75}, "sites": [["La", "16g", 0.1719, 0.4219, 0.875], ["La", "16h", 0, 0.0094, 0.3343], ["Si", "16h", 0, 0.1266, 0.0944], ["O", "8e", 0, 0.25, 0.1376], ["O", "16h", 0, 0.0274, 0.1698], ["O", "32i", 0.1155, 0.1098, 0.0421], ["Se", "4a", 0, 0.75, 0.125], ["Se", "4b", 0, 0.25, 0.375], ["Se", "16f", 0.3529, 0, 0]], "relaxed_in": "r²SCAN", "starting_structure": "a calculated one from the Materials Project"}, "ground_state": {"method": "r²SCAN", "program": "dft", "energy_above_hull_meV_per_atom": 0, "magnetic_order": "none"}, "notes_on_the_results": {"on_the_method": {"known_error": "We have no test on bands as narrow as its electrons', whose masses depend strongly on the functional, and whose real carriers often hop as small polarons, while in our tests the holes' masses of nine semiconductors were 13% off HSE06's."}}, "run_times": {"this_property": ["r²SCAN single point with band energies, 5 runs (64 atoms, 2×2×2 k-mesh): from 26 s (bands at 12 k-points) to 12 min (bands at 320 k-points) on 16 vCPUs, summing to 24 min.", "r²SCAN single point with band energies (64 atoms, 2×2×2 k-mesh, bands at 1 k-point): 31 s on 4 vCPUs (AMD EPYC).", "BoltzTraP2, band interpolation and Boltzmann transport (64 atoms, 15 bands, 142 irreducible k-points): 4 s on 4 vCPUs (AMD EPYC).", "Together these used 6.4 vCPU-hours."]}}